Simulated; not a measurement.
{"formula": "Rb2NaAl2(PO4)3", "space_group": "P2_1/c", "property": "effective masses", "method": {"name": "r²SCAN without spin–orbit coupling or phonons, as the bare bands' conductivity masses, averaged over each edge's carriers at 300 K", "program": "The DFT code and BoltzTraP2 26.3.1", "known_error": "We have no test on bands as narrow as its holes', whose masses depend strongly on the functional, and whose real carriers often hop as small polarons, while in our tests the electrons' masses of 12 semiconductors were 8% off HSE06's."}, "notes": ["A carrier's mass is the harmonic mean over directions.", "The distance to the next band is the least at one k-point, among the states within 0.1 eV of the edge.", "Values are capped at 50 mₑ. A heavier mass is only rough, and the interpolation's noise can make it far too light.", "The remaining notes are on the crystal's structure and ground state.", "The gap in r²SCAN is typically 20 to 30% too narrow, by our tests."], "values": {"electron_mass_mₑ": 0.51, "electron_masses_by_direction_mₑ": {"along b": 0.49, "at 13° from a": 0.51, "at 13° from the normal to the ab plane": 0.54}, "electron_density_of_states_mass_mₑ": 0.5, "effective_density_of_conduction_states_at_300_K_per_cm3": 9e+18, "conduction_bottom_at": "Γ", "distance_to_the_next_conduction_band_eV": 0.0, "hole_mass_mₑ": 6.9, "hole_masses_by_direction_mₑ": {"along a": 2.3, "along b": "over 50", "along c": "over 50"}, "hole_density_of_states_mass_mₑ": 11, "effective_density_of_valence_states_at_300_K_per_cm3": 9.2e+20, "valence_top_at": "Γ", "distance_to_the_next_valence_band_eV": 0.0}, "structure": {"cell": {"a": 4.849, "b": 8.198, "c": 28.349, "beta": 90.62}, "sites": [["Rb", "4e", 0.2239, 0.1432, 0.4522], ["Rb", "4e", 0.2382, 0.0207, 0.8292], ["Na", "4e", 0.2802, 0.5524, 0.5462], ["Al", "4e", 0.232, 0.0302, 0.2928], ["Al", "4e", 0.3142, 0.1876, 0.6042], ["P", "4e", 0.1963, 0.6904, 0.4521], ["P", "4e", 0.2576, 0.6614, 0.1428], ["P", "4e", 0.2743, 0.2162, 0.7086], ["O", "4e", 0.0368, 0.128, 0.339], ["O", "4e", 0.0822, 0.0874, 0.7281], ["O", "4e", 0.1179, 0.2243, 0.0589], ["O", "4e", 0.1901, 0.2365, 0.1572], ["O", "4e", 0.2338, 0.508, 0.4587], ["O", "4e", 0.2546, 0.1249, 0.2363], ["O", "4e", 0.2683, 0.6763, 0.6179], ["O", "4e", 0.2805, 0.7098, 0.9947], ["O", "4e", 0.3127, 0.5244, 0.1048], ["O", "4e", 0.349, 0.7515, 0.9067], ["O", "4e", 0.4246, 0.659, 0.793], ["O", "4e", 0.4666, 0.6477, 0.1831]], "relaxed_in": "r²SCAN", "starting_structure": "a calculated one from the Materials Project"}, "ground_state": {"method": "r²SCAN", "program": "dft", "energy_above_hull_meV_per_atom": 0, "magnetic_order": "none"}, "notes_on_the_results": {"notes": ["Holes, whose edge lies at Γ: 2.33 mₑ along a, 200 along b and 5700 along c, with a harmonic mean of 6.90. Their density-of-states mass, with all bands and valleys, is 11.0 mₑ. Two bands meet at the edge, to within 5 meV."]}, "run_times": {"this_property": ["r²SCAN single point with band energies, 7 runs (80 atoms, 15 k-points): from 21 s (bands at 1 k-point) to 6.2 min (bands at 320 k-points) on 16 vCPUs (Intel Xeon), summing to 20 min.", "BoltzTraP2, band interpolation and Boltzmann transport (80 atoms, 14 bands, 303 irreducible k-points): 8 s on 4 vCPUs (AMD EPYC).", "Together these used 5.5 vCPU-hours."]}}